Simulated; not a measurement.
{"step": "Al(C2H5)2(Cp)* → Al(C2H5)(Cp)* + C2H5*", "abbreviations": {"Cp": "cyclopentadienyl, C5H5"}, "face": "γ-TiAl(110)", "about": "Part of a network of reactions for the thermal atomic layer deposition of TiAl on itself. The slab was cut from the crystal at rev-vdW-DF2's lattice (a = 2.808, c = 4.064 Å), and is 8.4 Å thick, with its lowest 57% of atoms held and Al outermost. Its indices are those of the usual four-atom cell, whose a is √2 times that one. In rev-vdW-DF2 it had the lowest surface energy, by only 1 to 3%, of 8 endings of 5 low-index faces that aren't polar, each in its smallest cell, at chemical potentials midway between those of the film's equilibria with its two neighbouring solids. In rev-vdW-DF2's tests of this slab with Cl, CO and an adatom, a finer k-mesh than the energies' moved an energy of adsorption by up to 0.02 eV (1.3%), a wider cell (where the site was the same) by 0.02 eV (1.4%), and more held layers by 0.09 eV (6.0%), where the percentages are of those energies' mean size. The film is taken to be this form of the crystal, though it may grow in another, or be amorphous. The clean slab has no moment in rev-vdW-DF2, but r²SCAN+rVV10 has a magnetic state that is 5 meV an atom lower, which isn't used.", "method": "Plane-wave PAW DFT in our DFT code. rev-vdW-DF2 made the structures and vibrations, from starts that learned potentials proposed, and r²SCAN+rVV10, optB88-vdW and RPBE are single points on those structures. optB88-vdW is close kin to rev-vdW-DF2, so their agreement shows little, and RPBE has no dispersion, so it binds large fragments too weakly. A star marks what is adsorbed. Each fragment is alone in its cell on a clean face, where a film that grows is crowded and rough. Energies are electronic, with no zero-point energy unless they say so. The slab is Al64Ti48, with its lowest 64 atoms held, in a cell of 1.83 nm² by 27.5 Å, with a dipole correction. Its k-mesh is 2×2 shifted for structures and 2×2 shifted for energies, which are extrapolated from a Gaussian smearing of 0.2 eV. Each energy had a search for lower electronic states. rev-vdW-DF2's also tested for a magnet, and the other methods have spin only where it found one. Wavenumbers are with the slab held still, so by the reduced mass the stretch of a bond to one of its atoms is too low, by up to about half where that atom is much the lighter. Reactants and products are each at their lowest found, and apart, from runs that aren't among those timed here. Free molecules and solids were relaxed in rev-vdW-DF2 too, in cells and meshes of their own, and each method has one cutoff for them and the slab. Atoms count as bonded within 1.22 times the sum of their covalent radii plus 0.1 Å, and hollows of different stacking aren't told apart.", "search": "The learned potential PET-MAD began 18 scans and 40 guesses with the bonds half made, and refined the lowest, which it also tried at 24 other places. Another learned potential climbed from 32 copies of the lowest tops. DFT tried 4 of the lowest paths, and a lower one may exist. Moves between sites and conformers are taken to be faster than the step. One calculator jumped between all these structures, which is the likely cause of any warning on its trajectory's energy.", "known_errors": ["Against 15 barriers of small molecules on Ru, Rh, Ir and NiAl, derived from measurements (three are those of functionals that match molecular beams, one of them RPBE), the mean absolute error was 0.41 eV (46% of the mean size) in rev-vdW-DF2, 0.50 (55%) in r²SCAN+rVV10, 0.35 (39%) in optB88-vdW and 0.16 (18%) in RPBE. On average rev-vdW-DF2 put the 7 from the gas 0.56 eV (77%) too low, the 5 splittings on the surface 0.29 eV (31%) too low and the 3 recombinations 0.28 eV (22%) too high. In rev-vdW-DF2, 29 differences between them of over 0.2 eV (0.87 on average) were 58% off, and 86% had the right sign. So rev-vdW-DF2 missed our pass mark (0.2 eV and 25%, with differences under 50% off and 85% right in sign). RPBE met it. Trends between faces are barely tested. No measured case had a halogen, a precursor or a large ligand, or was on Mo or a silicide.", "In all 26 whole reactions that were checked against tabulated enthalpies (of metal halides, carbonyls and RuO₄), all four methods put the way from the gaseous precursor to the film too far uphill, by a mean 1.6 to 1.9 eV a molecule (47% to 57% of the mean size). Their spread doesn't show this error, and how it's shared among the steps is unknown.", "A random 162 steps were searched again on PET-MAD alone, about three times as hard and from another seed. In rev-vdW-DF2 its top was over 0.1 eV lower (about 14% of a typical barrier) in 24, and that much higher in 11. Only 10 of the lower ones were converged saddles that lead to the products, and those were at most 0.5 eV lower.", "As a test of the program alone, VASP made r²SCAN+rVV10 single points on the same structures for 1099 steps of smaller fragments without spin. Its barriers differed from our DFT code's by a mean 0.004 eV (0.6% of their mean size), and by at most 0.03."], "outcome": "In DFT a rough band between a minimum of the reactants and one of the products showed no saddle above both, so the top is the highest minimum on it.", "top_above_the_reactants_eV": {"rev-vdW-DF2": 0.01, "r²SCAN+rVV10": 0.01, "optB88-vdW": 0.01, "RPBE": 0.0, "range": "0.01 eV, of values near zero (0.00 eV without RPBE)"}, "top_above_the_free_molecule_eV": {"rev-vdW-DF2": -1.19, "r²SCAN+rVV10": -1.3, "optB88-vdW": -1.18, "RPBE": 0.27, "range": "1.57 eV, 159% of their mean size (0.12 eV without RPBE)", "signs": "differ, but only by RPBE's"}, "reaction_energy_eV": {"rev-vdW-DF2": -0.21, "r²SCAN+rVV10": -0.18, "optB88-vdW": -0.21, "RPBE": -0.41, "range": "0.23 eV, 91% of their mean size (0.03 eV without RPBE)", "signs": "agree"}, "rates": {"about": "By transition-state theory, at kT/h over the highest in free energy of the top and the two sides, with no tunnelling, diffusion or count of equivalent paths. Where two fragments meet, a constant is per site, and is to be multiplied by both coverages. The adsorbate's atoms vibrate harmonically on a rigid slab, with imaginary modes and those under 50 cm⁻¹ raised to that, which understates the entropy of what is loosely bound.", "°C": [200, 300, 400], "forward": "In every method its free energy only falls, so it's at the theory's ceiling of kT/h, about 1e13 per s.", "backward": {"rev-vdW-DF2_zero_point_change_to_the_top_eV": 0.02, "rev-vdW-DF2_prefactor_over_the_top_at_300_°C_per_s": "2.5e+12", "log10_rate_constant_per_s": {"rev-vdW-DF2": [9.7, 10.2, 10.5], "r²SCAN+rVV10": [10.0, 10.5, 10.8], "optB88-vdW": [9.7, 10.2, 10.6], "RPBE": [7.6, 8.4, 9.1], "range": [2.4, 2.1, 1.7], "range_without_RPBE": [0.3, 0.3, 0.3]}}, "from_the_gas": {"about": "Of an ideal gas that is trapped at every collision, and then either leaves or takes this step, on 15 sites a nm².", "collisions_per_site_and_s_at_10_Pa": [6600.0, 6000.0, 5500.0], "log10_chance_per_collision": {"rev-vdW-DF2": [0.0, 0.0, 0.0], "r²SCAN+rVV10": [0.0, 0.0, 0.0], "optB88-vdW": [0.0, 0.0, 0.0], "RPBE": [-9.7, -8.9, -8.4], "range": [9.7, 8.9, 8.4], "range_without_RPBE": [0.0, 0.0, 0.0]}}}, "in_rev-vdW-DF2": {"apart": {"Al(C2H5)2(Cp)*": "Al to 2 Al and 1 Ti; C to 1 Al (×2)", "Al(C2H5)(Cp)*": "Al to 3 Al and 1 Ti; C to 1 Al (×2)", "C2H5*": "C to 1 Al"}, "along_the_path": {"before": {"eV_against_the_top_on_the_structures_mesh": 0.0, "parting_Al1–C2_Å": 2.23, "bonded": "Al to 2 Al and 1 Ti; C to 1 Al"}, "top": {"eV_against_the_top_on_the_structures_mesh": 0.0, "parting_Al1–C2_Å": 2.23, "bonded": "Al to 2 Al and 1 Ti; C to 1 Al"}, "after": {"eV_against_the_top_on_the_structures_mesh": -0.19, "parting_Al1–C2_Å": 3.36, "bonded": "Al to 3 Al and 1 Ti; C to 1 Al (×2)"}}, "at_the_top": {"bonds_to_the_slab_Å": {"Al1–Al(s)": [2.65, 2.74], "Al1–Ti(s)": [2.94], "C2–Al(s)": [2.24]}, "own_bonds_Å": {"Al1–C2": 2.23, "C2–C5": 1.54, "Al1–C9": 2.06, "C9–C12": 1.54, "Al1–C18": 2.14, "C16–C18": 1.45, "C18–C20": 1.45, "C20–C22": 1.4, "C16–C24": 1.39, "C22–C24": 1.44}, "bader_charge_e": -0.85, "bader_charges_e": {"Al1": 1.5, "C2": -0.82, "C5": 0.01, "C9": -0.64, "C12": 0.03, "C16": -0.09, "C18": -0.45, "C20": -0.13, "C22": -0.18, "C24": -0.11}, "work_function_eV": {"clean": 4.27, "with_it": 3.99}, "d_band_centre_of_the_bonded_atoms_when_clean_eV": 1.13, "largest_move_of_a_slab_atom_Å": 0.19, "wavenumbers_cm-1": "45 56 67 81 90 111 116 121 135 155 157 162 181 205 239 248 248 299 343 364 441 479 569 588 603 738 747 763 819 825 858 877 898 908 934 963 966 979 982 1002 1045 1063 1109 1140 1164 1173 1236 1244 1315 1358 1359 1368 1372 1388 1407 1440 1441 1449 1457 1462 2813 2860 2906 2916 2923 2948 2966 2970 2990 2997 3050 3112 3121 3131 3139", "structure_Å": "Al1 0.00 0.00 1.72; C2 2.11 0.26 2.41; H3 1.59 0.82 3.21; H4 2.88 1.01 2.13; C5 2.80 -0.98 3.01; H6 3.83 -0.77 3.33; H7 2.26 -1.36 3.90; H8 2.85 -1.82 2.29; C9 -0.85 1.64 2.64; H10 -1.93 1.58 2.40; H11 -0.53 2.61 2.19; C12 -0.66 1.79 4.15; H13 0.40 1.97 4.43; H14 -0.99 0.90 4.71; H15 -1.22 2.65 4.55; C16 -1.97 -1.42 3.13; H17 -2.60 -0.57 3.40; C18 -0.52 -1.45 3.22; H19 0.02 -0.89 3.99; C20 -0.12 -2.78 2.83; H21 0.89 -3.18 2.90; C22 -1.26 -3.49 2.45; H23 -1.29 -4.54 2.17; C24 -2.41 -2.64 2.63; H25 -3.44 -2.92 2.45; Ti(s) -0.25 -0.45 -1.17; Al(s) -0.19 2.09 -0.04; Al(s) 2.12 0.38 0.18"}}, "notes": ["Whatever has over nine atoms other than H is in a wider cell than the rest. Each energy is taken against its own cell's clean slab.", "In RPBE the reactant lies above the free molecule at this structure, so that method's rates here mean little.", "No barrier was sought between the gas and its adsorbed state."], "run_times": ["a search for a fragment's poses with the learned potential PET-MAD (137 atoms): 1,822 s on 16 vCPUs (AMD EPYC).", "a search for a step's saddles with the learned potential PET-MAD (137 atoms): 2,465 s on 16 vCPUs (AMD EPYC).", "rev-vdW-DF2 search for a saddle and its ends in our DFT code, with the learned potential PET-MAD choosing the steps, 2 runs (137 atoms): 895 to 2,652 s each on 16 vCPUs (AMD EPYC).", "rev-vdW-DF2 relaxation of a slab in our DFT code (112 atoms): 58 s on 16 vCPUs (AMD EPYC).", "rev-vdW-DF2 single point on a slab in our DFT code, with a search for lower electronic states, 3 runs (112 to 137 atoms): 32 to 586 s each on 16 vCPUs (AMD EPYC).", "r²SCAN+rVV10 single point on a slab in our DFT code, with a search for lower electronic states, 2 runs (112 to 137 atoms): 96 to 183 s each on 16 vCPUs (AMD EPYC).", "optB88-vdW single point on a slab in our DFT code, with a search for lower electronic states, 2 runs (112 to 137 atoms): 53 to 62 s each on 16 vCPUs (AMD EPYC).", "RPBE single point on a slab in our DFT code, with a search for lower electronic states, 2 runs (112 to 137 atoms): 35 to 39 s each on 16 vCPUs (AMD EPYC).", "searches for saddles and their ends with a learned potential, and not DFT (137 atoms): 40 s on one shared H100.", "rev-vdW-DF2 force constants of an adsorbate by finite differences in our DFT code, 5 runs (137 atoms): 780 to 1,757 s each on 16 vCPUs (AMD EPYC, Intel Xeon)."]}